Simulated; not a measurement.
{"formula": "Cs2KSb", "space_group": "P6_3/mmc", "property": "band gap", "method": {"name": "HSE06, without phonons or spin–orbit coupling, but for the values that name the coupling", "program": "dft", "known_error": "In our tests on 27 semiconductors to which it gave under 1 eV, HSE06 missed the measured gap by 0.2 eV on average."}, "notes": ["The change that spin–orbit coupling makes to the gap is from HSE06 made self-consistent with it."], "values": {"band_gap_eV": 0.83, "gap_type": "indirect", "valence_top_at": "M", "conduction_bottom_at": "Γ", "least_direct_gap_eV": 0.99, "least_direct_gap_at": "Γ", "band_gap_with_spin_orbit_eV": 0.78, "gap_type_with_spin_orbit": "indirect, but nearly direct", "least_direct_gap_with_spin_orbit_eV": 0.81}, "structure": {"cell": {"a": 6.186, "c": 11.891}, "sites": [["Cs", "4f", "1/3", "2/3", 0.5846], ["K", "2b", 0, 0, 0.25], ["Sb", "2c", "1/3", "2/3", 0.25]], "relaxed_in": "r²SCAN+rVV10", "starting_structure": "a calculated one, made by putting other elements into a structure from the Materials Project or the Crystallography Open Database and relaxing it with the learned potential PET-OMat"}, "ground_state": {"method": "r²SCAN+rVV10", "program": "dft", "energy_above_hull_meV_per_atom": 13, "band_gap_eV": 0.56, "band_gap_with_spin_orbit_eV": 0.52, "magnetic_order": "none"}, "run_times": {"this_property": ["HSE06 single point with band energies, 2 runs (8 atoms): 13 s (18 k-points, bands at 1 k-point) and 29 s (75 k-points, bands at 5 k-points) on 16 vCPUs (Intel Xeon).", "HSE06+SOC single point with band energies (8 atoms, 18 k-points, bands at 1 k-point): 92 s on 16 vCPUs (Intel Xeon).", "Together these used 36 vCPU-minutes."]}}